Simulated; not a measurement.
{"formula": "Li2BiS3", "space_group": "P-1", "property": "Bader charges", "method": {"name": "r²SCAN, with Bader's analysis of the density", "program": "our DFT code", "known_error": "In our tests on over 100 crystals, our DFT code's and VASP's mean charges of an element differed by 0.01 e in the median, and by about 0.3 e at most, in perchlorates, where our DFT code's match a calculation with all the electrons."}, "notes": ["Sites are numbered by element in the order of the structure's list, and are given only where an element's atoms differ by 0.05 e or more.", "A Bader charge is not an oxidation state: in a salt it's usually smaller, and in an alloy it also counts how the atoms share the space.", "Our own script averages the atoms' charges, and gives any maximum of the density on a bond between two like atoms of a non-metal or metalloid to those atoms.", "The values leave out spin–orbit coupling.", "The remaining notes are on the crystal's structure and ground state.", "Without spin–orbit coupling, the gap in r²SCAN of a compound of Pb, Bi or Po can be far wider than the real one, as it is in PbTe and Bi₂Te₃.", "With spin–orbit coupling a gap in r²SCAN is usually too narrow, so it needn't be nearer the real one than the gap without."], "caution": "The crystal's structure or ground state is in some doubt; see the notes after the results.", "structure": {"cell": {"a": 5.88, "b": 6.78, "c": 7.365, "alpha": 78.26, "beta": 69.19, "gamma": 73.48}, "sites": [["Li", "2i", 0.1006, 0.115, 0.2956], ["Li", "2i", 0.2353, 0.6963, 0.0369], ["Bi", "2i", 0.3246, 0.2766, 0.5912], ["S", "2i", 0.1165, 0.7427, 0.3785], ["S", "2i", 0.1542, 0.3731, -0.002], ["S", "2i", 0.4467, 0.9002, 0.7521]], "relaxed_in": "r²SCAN", "starting_structure": "a calculated one from the Alexandria database"}, "values": {"mean_charges_e": {"Li": 0.89, "Bi": 1.3, "S": -1.03}, "charges_of_unlike_sites_e": {"S1": -1.23, "S2": -0.75, "S3": -1.1}, "mean_basin_volumes_Å3": {"Li": 3.9, "Bi": 24.2, "S": 32.9}}, "ground_state": {"method": "r²SCAN", "program": "our DFT code", "energy_above_hull_meV_per_atom": 46, "magnetic_order": "none"}, "notes_on_the_results": {"notes": ["The remaining notes are on the crystal's structure and ground state.", "Learned potentials relaxed some other structures of this formula and put them higher, and DFT didn't calculate them, so one may still be lower."]}, "run_times": {"this_property": ["Our DFT code, r²SCAN single point with Bader charges (12 atoms, 168 k-points): 10 s on 16 vCPUs (Intel Xeon)."]}}